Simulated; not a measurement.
{"film": "amorphous In–Ga–Zn oxide (In:Ga:Zn = 2:1:2)", "defect": "an oxygen vacancy", "method": "Plane-wave PAW DFT in VASP 6.6.1, with the potentials In_d, Ga_d_GW, Zn, O and H, at 450 eV, in a periodic amorphous cell of about 72 metal atoms, made self-consistent at the one k-point (¼, ¼, ¼). Each run begins with a rough one in PBEsol, which in a charged cell gives a BRMIX warning, as it starts from neutral atoms. Every run is a single point at a structure that r²SCAN relaxed in our DFT code, in a cell that a learned potential had quenched. A defect's structure is a minimum from a search about one site. It needn't be the lowest there, nor its charge the stable one. The cell has one defect for about 100 O, and a uniform background cancels any charge. Its O are matched to the perfect film's by the least movement, which also names any vacant site, and a distance from the defect is from the nearest of that site and its H. r²SCAN and LAK are meta-GGAs, and HSE06 is a screened hybrid. A quadrupole coupling, as NMR sees it, is C_Q = eQV_zz/h, where V_zz is the largest principal value in size of the electric field gradient at the nucleus, with the atoms at rest and no spin. η is that tensor's asymmetry, from 0 to 1, and near 1 the sign of C_Q means little. Q is 2.85783 for ²H, −25.58 for ¹⁷O, 772 for ¹¹⁵In, 107 for ⁷¹Ga and 122 for ⁶⁷Zn, in mb (Pyykkö, Mol. Phys. 116, 1328, 2018), the last good to 8%. The cores are frozen, so their polarisation is left out. The atoms described are any H, any hydroxyl's O, the nearest metal to any H on metal and, where electrons are trapped, the nearby metal or pair of metals whose spheres gain most s electrons in r²SCAN. Beside an H, those must also match the metals that hold the electrons in our DFT code. If that leaves no O or no metal, the most changed one is added, which is that within 4 Å whose 1s level the defect moves most, up or down. In, Ga and Zn count as bonded to O within 2.65, 2.35 and 2.5 Å, and to H within 2.45, 2.2 and 2.25, and H to O within 1.3.", "film's_making": "The film is modelled by 7 cubic, periodic and stoichiometric cells of 161 atoms, with no surface and no hydrogen of their own. A learned potential cooled each from a melt, at 10 K/ps from 1,900 to 700 K, at no pressure. 1 more of this film's cells was dropped for beginning to crystallise. r²SCAN relaxed the cells to zero pressure, though a cube keeps a shear stress of about 1 GPa, and aged them: it put a vacancy (neutral, and +2) or a proton at each O, or a hydride beside each metal atom, relaxed, undid that and relaxed again, and kept any form that was over 0.04 eV lower with no O–O or metal–metal bond. A wider search can still find lower ones. A sputtered or ALD film isn't made so, and its structure may differ.", "known_errors": "Against PySCF's r²SCAN with all electrons in 11 small molecules, the gradients at In, Ga and Zn were on average 10 to 12% too small with the usual potentials, and 2 to 4% with semicore ones, which free the next s and p shells. With either they were about 4% too small at O, and 3% too large at H. In four cells of amorphous InGaZnO₄, semicore potentials raised In's by 10%, Ga's by 9% and Zn's by 4%. No value here is corrected for that. In five defects' cells with the usual potentials, a cutoff of 600 eV or four k-points moved an element's in r²SCAN by under 1% on average. No larger cell was tried, and no second code has repeated a film.", "lab_check": "Against seven measured couplings of Zn, Ga and O in crystalline oxides and hydroxides, r²SCAN's median miss was 20%, which misses our bar of 15%, LAK's 20% and HSE06's 18%. r²SCAN's were 20 to 26% too small at three Ga, 43% at the one Zn, and up to 17% too large at three O. With semicore potentials, which we tried afterwards, its median miss was 18%. We found none at In or H, or in a film.", "series": "Quadrupole couplings: oxygen vacancies in amorphous In–Ga–Zn oxide (In:Ga:Zn = 2:1:2)", "cell": {"name": "cell 4, site 93", "atoms_with_no_defect": "In28 Ga14 Zn28 O91", "side_Å": 12.72, "film's_density_g/cm³": 6.03}, "charge": "+2", "metals_about_the_vacant_site_in_the_perfect_film": "InZn3", "atoms_within_4_Å_of_the_defect_or_described_below,_by_their_numbers_in_this_cell,_xyz_in_Å": "the vacant site: 0.00 0.00 0.00; Zn 43: 1.23 -0.64 1.09; Zn 68: -0.86 2.51 -0.03; O 81: -1.23 -2.07 1.38; O 107: -1.96 -1.05 -1.69; O 77: 2.85 -0.42 0.01; O 85: -2.48 1.61 -0.09; O 99: 1.76 0.66 2.43; In 19: -0.71 -2.67 -1.48; O 140: -0.04 0.62 -3.10; O 70: 1.65 2.49 -1.58; O 146: 0.40 3.16 1.15; O 114: 1.59 -2.15 2.17; Zn 42: -1.52 -0.99 2.97; O 75: 0.71 -3.45 -0.25; O 83: -2.21 0.76 2.65; Ga 31: -1.75 -0.02 -3.15; Zn 45: -3.54 0.69 1.24", "about_this_form": ["The perfect film here is a lower form of the cell, to which the search for this defect led.", "The film doesn't go back once this defect is undone, so its changes include a lasting rearrangement."], "nuclei": [{"nucleus": "¹⁷O of atom 83", "is": "the most changed O within 4 Å", "neighbours_(and_how_many_O_each_metal_has)": "Ga at 1.80 Å (4 O), Zn at 1.91 Å (4 O), Zn at 1.94 Å (4 O)", "from_the_defect_Å": 3.54, "in_the_perfect_film": "Ga at 1.87 Å (4 O), Zn at 1.94 Å (4 O), Zn at 2.06 Å (4 O), Zn at 2.09 Å (4 O)", "moved_from_there_Å": 0.18, "in_the_perfect_film_in_r²SCAN": {"C_Q_MHz": -2.95, "η": 0.17}, "C_Q_MHz": {"r²SCAN": -4.61, "LAK": -4.37, "HSE06": -4.79}, "η": {"r²SCAN": 0.96, "LAK": 0.89, "HSE06": 0.97}}, {"nucleus": "⁶⁷Zn of atom 42", "is": "the most changed metal within 4 Å", "neighbours": "O at 1.89, 1.91, 1.94 and 2.01 Å; nearest metal Ga at 2.86 Å", "from_the_defect_Å": 3.48, "in_the_perfect_film": "O at 1.89, 1.94, 1.95 and 1.97 Å; nearest metal Ga at 2.97 Å", "moved_from_there_Å": 0.05, "in_the_perfect_film_in_r²SCAN": {"C_Q_MHz": 19.2, "η": 0.41}, "C_Q_MHz": {"r²SCAN": 20.2, "LAK": 20.6, "HSE06": 20.8}, "η": {"r²SCAN": 0.27, "LAK": 0.27, "HSE06": 0.28}}], "other_atoms_within_4_Å": {"columns": "the atom (and its neighbours), its distance from the defect in Å, C_Q in MHz in the perfect film in r²SCAN, the same here in r²SCAN, LAK and HSE06, and η here in r²SCAN", "rows": ["Zn 43 (3 O, was 4 O) 1.76 30.4 31.8 32.2 32.1 0.43", "Zn 68 (3 O, was 4 O) 2.66 -20.2 47.4 48.0 48.5 0.75", "O 81 (InGaZn, was In2GaZn) 2.78 -1.34 2.29 2.23 2.38 0.74", "O 107 (In2Ga) 2.79 4.99 4.77 4.47 4.95 0.38", "O 77 (In3Zn, was In2Zn2) 2.89 -2.87 -2.73 -2.43 -2.94 0.72", "O 85 (InZn2, was InZn3) 2.96 -3.05 4.45 4.10 4.64 0.18", "O 99 (In3Zn) 3.07 -1.83 0.71 0.64 0.77 0.71", "In 19 (5 O) 3.14 -272 -372 -367 -394 0.67", "O 140 (In2Ga) 3.17 4.23 4.17 3.81 4.40 0.36", "O 70 (InZn2) 3.38 4.19 3.71 3.50 3.88 0.88", "O 146 (InGaZn2) 3.39 -2.72 -2.74 -2.59 -2.81 0.90", "O 114 (In2Zn) 3.44 -4.54 -2.50 -2.33 -2.73 0.90", "O 75 (In3, was In2Zn) 3.53 -5.68 -4.65 -4.39 -4.89 0.97", "Ga 31 (4 O) 3.61 -12.0 -11.5 -11.5 -11.7 0.81", "Zn 45 (4 O) 3.82 -16.1 19.7 19.9 20.0 0.49"]}, "run_times": ["r²SCAN ground state, with core levels and field gradients, in VASP, 2 runs (160 to 161 atoms): 605 to 649 s each on 16 vCPUs (AMD EPYC, Intel Xeon).", "LAK ground state, with core levels and field gradients, in VASP (160 atoms): 638 s on 16 vCPUs (Intel Xeon).", "HSE06 ground state, with core levels and field gradients, in VASP (160 atoms): 2,602 s on 16 vCPUs (Intel Xeon)."]}